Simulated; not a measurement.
{"formula": "La5RuPt2", "space_group": "C2/m", "property": "relaxed structure and formation energy", "method": {"name": "r²SCAN", "program": "our DFT code", "known_error": "On alloys and other crystals with few anions or none in our tests, it missed measured formation enthalpies by 0.05 eV per atom and volumes by 1.5% on average. Its competing phases and elements may have used any of our builds. Put on one zero, their energies agreed within 0.13 meV per atom in nine of ten, but about one magnetic run in fifty ended in another state."}, "notes": ["A learned potential took the relaxation's first steps, and DFT finished it. No distortion of lower symmetry was looked for, except any that an order of spins or orbitals brings, so the crystal may be unstable against one.", "The values with spin–orbit coupling rest on a further run, with no atom moved. All the others leave it out. In our tests on six compounds, our DFT code and VASP differed by 0.01 eV per atom on average in the coupling's effect on the formation energy.", "The hull is built from a list of measured and predicted phases of these elements, in the same method. Most of those were relaxed by a learned potential and then loosely by DFT, which in a few left the potential's cell as it was.", "In our tests the cohesive energies of 22 transition metals missed by 0.4 eV per atom on average, and a compound carries its elements' errors in proportion.", "The states at the Fermi level are averaged over about 0.1 eV.", "A label such as La1 counts that element's sites, in the structure's order.", "The formation energy is relative to double hcp La, hcp Ru and fcc Pt."], "values": {"formation_energy_eV_per_atom": -0.733, "energy_above_hull_meV_per_atom": 56, "cohesive_energy_eV_per_atom": 5.4, "band_gap_eV": 0.0, "states_at_fermi_level_per_eV_per_atom": 0.73, "unenhanced_sommerfeld_coefficient_mJ_per_K2_per_mol_of_atoms": 1.72, "density_g_per_cm3": 7.58, "volume_Å3_per_atom": 32.49, "magnetic_order": "none", "formation_energy_with_spin_orbit_eV_per_atom": -0.709, "band_gap_with_spin_orbit_eV": 0.0, "states_at_fermi_level_with_spin_orbit_per_eV_per_atom": 0.73, "dimensions_of_bonding": 3, "is_polar": false, "nearest_neighbours_Å": {"La–Ru": 2.8, "La–Pt": 2.92}, "neighbours": {"La1": "2 Ru at 2.95 Å and 2 Pt at 3.02 Å", "La2": "1 Ru at 2.82 Å, 3 Pt (2 at 2.96 and 1 at 2.98 Å) and 1 La at 3.87 Å", "La3": "1 Ru at 2.80 Å, 2 Pt at 2.92 and 2.93 Å and 1 La at 3.87 Å", "Ru": "6 La (2 at 2.80, 2 at 2.82 and 2 at 2.95 Å) [octahedron]", "Pt": "6 La at 2.92 to 3.02 Å [octahedron, angles 82 to 95°]"}, "lowest_mixture_of_other_formulas": [{"formula": "La4Pt3", "space_group": "R-3c", "share_of_atoms": 0.486, "formation_energy_eV_per_atom": -1.126, "structure_is_from": "Alexandria"}, {"formula": "La2Ru", "space_group": "Pnma", "share_of_atoms": 0.375, "formation_energy_eV_per_atom": -0.319, "structure_is_from": "OQMD"}, {"formula": "La7Pt3", "space_group": "P6_3mc", "share_of_atoms": 0.139, "formation_energy_eV_per_atom": -0.844, "structure_is_from": "the Materials Project"}], "energy_above_that_mixture_meV_per_atom": 51}, "structure": {"cell": {"a": 13.139, "b": 5.901, "c": 9.209, "beta": 133.28}, "sites": [["La", "2a", 0, 0, 0], ["La", "4i", 0.2224, 0, 0.6258], ["La", "4i", 0.4156, 0, 0.2084], ["Ru", "2b", 0, 0.5, 0], ["Pt", "4i", 0.3019, 0, 0.391]], "relaxed_in": "r²SCAN", "before_relaxation": {"source": "a calculated one from the Alexandria database", "space_group": "C2/m", "cell": {"a": 13.121, "b": 5.895, "c": 9.246, "beta": 133.46}, "sites": [["La", "2a", 0, 0, 0], ["La", "4i", 0.2196, 0, 0.6223], ["La", "4i", 0.413, 0, 0.205], ["Ru", "2b", 0, 0.5, 0], ["Pt", "4i", 0.303, 0, 0.3929]]}}, "notes_on_the_results": {"notes": ["The crystal lies 56 meV per atom above another structure of this formula, one built by analogy with a form of La₅RuSb₂, in space group Pnma. That structure has a formation energy of −0.788 eV per atom and 27.9 Å³ per atom, and is listed with 32 atoms in its primitive cell. On its own mesh of k-points, that structure's gap is zero in r²SCAN.", "No lower state came from starting with parallel or opposed spins."]}, "run_times": {"relaxation_and_ground_state": ["The learned potential PET-MAD, first guess at the structure, which DFT may not use (8 atoms): 10 s on 4 vCPUs (AMD EPYC).", "Our DFT code, r²SCAN single point, 2 runs (8 atoms): 21 s (144 k-points, light settings) and 36 s (45 k-points, spin-polarised) on 4 vCPUs (AMD EPYC).", "Our DFT code, r²SCAN single point, 9 runs: from 7 s to 35 s (both of those: 8 atoms, 144 k-points, spin-polarised, light settings) on 16 vCPUs, summing to 3.2 min.", "Our DFT code, r²SCAN relaxation (8 atoms, 160 k-points, 5 steps): 18 s on 16 vCPUs (Intel Xeon).", "Our DFT code, r²SCAN single point with band energies (8 atoms, 180 k-points, bands at 258 k-points): 12 s on 16 vCPUs (AMD EPYC).", "Our DFT code, r²SCAN single point with density of states (8 atoms, 75 k-points, 600-point k-mesh for the density of states): 18 s on 16 vCPUs (Intel Xeon).", "Our DFT code, r²SCAN+SOC single point with density of states (8 atoms, 75 k-points, 600-point k-mesh for the density of states): 62 s on 16 vCPUs (Intel Xeon).", "Together these used 86 vCPU-minutes."]}}